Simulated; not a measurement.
{"material": "amorphous In₂O₃", "defect": "V in place of In", "method": "These results are calculated by density functional theory, in the hybrid HSE06 unless a key names another functional. The film is modelled by 6 periodic cells, with no surface, which were chosen from 8 for a low energy and a wide gap. First the learned potential PET-MAD-S 1.6 quenched them from the melt at about 60 K/ps, with springs to keep hot anions from pairing. r²SCAN then aged each by keeping whichever of over 100 local disturbances lowered it, and r²SCAN+rVV10 relaxed it to zero stress. Plain r²SCAN then relaxed its atoms once more. Each site is a random In atom of a cell. The film only relaxes about the defect, and isn't melted or annealed with it, so an impurity that was there during growth may be bonded otherwise. Our plane-wave PAW DFT code relaxed each charge at fixed volume and spin, first in r²SCAN (500 eV) from distorted starts and from the neighbouring charges' structures, and then in HSE06 (450 eV) from the best of those, at the k-point (¼, ¼, ¼), with Γ too for the band edges. Spin–orbit coupling and zero-point motion are left out. Charged cells have Kumagai and Oba's correction, and vertical levels that of Gake et al., both in our own code, with the film's dielectric constants from perturbation theory in r²SCAN, at Γ in one to three of its cells.", "known_error": "In our tests, mostly on vacancies, H and main-group guests in oxides and nitrides, a site's thermodynamic level in HSE06 moved by 0.05 eV in VASP at the same structures (root mean square), by 0.2 in a cell four times as large, and by 0.2 with 60% more starts, which moved a mean of six sites by 0.1. Most hardly moved, and a few by 1 eV or more. Those starts moved HSE06's vertical levels by 0.4 eV, and formation energies in both HSE06 and r²SCAN by 0.2, apart from two sites in Si₃N₄. Where we compared them, HSE06's gaps of such cells lay from about 1.5 eV under measured ones (SiO₂ and AlN) to about 1 over (Nb₂O₅), so whether a level near an edge is in a real film's gap isn't settled.", "check_against_measurements": "In HSE06, eleven vertical levels in amorphous oxides were 0.9 eV from measured absorption, photoemission and detrapping energies (root mean square), which misses our bar of 0.6, though an absorption also has the attraction that these leave out. The error in a change was 1.2 eV, against 2.1 for predicting none. HSE06's thermodynamic levels in two silicate glasses failed against redox potentials in melts: under 80% of pairs were in order, and changes were worse than predicting none. A melt compensates each charge and these cells don't, and the errors follow the defect's charge, by about 1 eV for each unit.", "definitions": "A level is the Fermi level at which two relaxed charges are equal in energy, whatever barrier lies between them. A vertical level keeps the atoms of its first charge, and has no attraction between electron and hole. Each method's edges are its own highest filled and lowest empty levels of the same cell with nothing added. They can be tail states, and they and the film's own traps can lie on the miscoordinated atoms that a fast quench leaves. U is the level at which a charge gains an electron less that at which it loses one. It is given only at sites where every carrier is on or beside the defect, and the spin on the V changes in both steps with no bond between anions made or broken, so its mean needn't be the difference of the mean levels. A carrier counts as spread if under about half of it lies in a sphere of 15 atoms' volume. So small a cell can't hold a shallow, hydrogen-like state. A state with no unpaired electron is spin-restricted. Each method has its own state of each charge, which is the lowest that it found, except that one with a spread carrier has to be 0.7 eV lower to count, and one with a carrier trapped elsewhere 0.5 eV. Charges that weren't tried can be lower, as the film itself can trap further carriers. A bond is any contact within 0.45 Å of the covalent radii's sum that no third atom bridges at over 80°. Formation energies have the Fermi level at the method's own valence edge, and exchange atoms with bcc V and tetragonal In. They leave out what the glass itself gained, where undoing the defect shows a gain. If the V held all the change, its formal valence would be the charge plus 3.", "charges_tried": ["+2", "+1", "0", "−1"], "sites": 6, "levels": [{"charges": "+2/+1", "above_valence_edge_in_hse06_ev": {"mean": 1.94, "standard_deviation": 0.39, "sites": 6}, "below_conduction_edge_in_hse06_ev": {"mean": 0.18, "standard_deviation": 0.33, "sites": 6}, "above_valence_edge_by_site_in_hse06_ev": [1.93, 2.2, 2.15, 1.47, 2.42, 1.49], "above_valence_edge_in_r2scan_ev": {"mean": 1.51, "standard_deviation": 0.42, "sites": 6}, "notes_on_hse06": ["At 2 of the 6 sites it lies above the conduction edge, so charge +1 is at best metastable."]}, {"charges": "+1/0", "above_valence_edge_in_hse06_ev": {"mean": 2.71, "standard_deviation": 0.43, "sites": 6}, "below_conduction_edge_in_hse06_ev": {"mean": -0.59, "standard_deviation": 0.39, "sites": 6}, "above_valence_edge_by_site_in_hse06_ev": [2.23, 2.62, 3.43, 2.73, 2.93, 2.34], "above_valence_edge_in_r2scan_ev": {"mean": 2.15, "standard_deviation": 0.33, "sites": 4}, "notes_on_hse06": ["At all 6 sites it lies above the conduction edge, so charge 0 is at best metastable."]}, {"charges": "0/−1", "above_valence_edge_in_hse06_ev": null, "below_conduction_edge_in_hse06_ev": null, "above_valence_edge_by_site_in_hse06_ev": [null, null, null, null, null, null], "notes_on_hse06": ["At all 6 sites there is no value, as a carrier is spread over the cell at charge −1."]}], "vertical_levels": [{"from_charge": "+1", "to_charge": "+2", "above_valence_edge_in_hse06_ev": {"mean": 0.57, "standard_deviation": 0.29, "sites": 6}, "below_conduction_edge_in_hse06_ev": {"mean": 1.55, "standard_deviation": 0.25, "sites": 6}, "above_valence_edge_by_site_in_hse06_ev": [0.32, 0.71, 1.03, 0.4, 0.67, 0.28]}, {"from_charge": "0", "to_charge": "+1", "above_valence_edge_in_hse06_ev": {"mean": 1.18, "standard_deviation": 0.31, "sites": 6}, "below_conduction_edge_in_hse06_ev": {"mean": 0.94, "standard_deviation": 0.3, "sites": 6}, "above_valence_edge_by_site_in_hse06_ev": [0.95, 1.19, 1.05, 0.99, 1.79, 1.1]}], "u_by_charge_in_hse06_ev": {"+1": {"mean": 0.77, "standard_deviation": 0.43, "sites": 6}}, "states_in_hse06": [{"charge": "+2", "sites_where_it_is_the_lowest_of_the_charges_tried_somewhere_in_the_gap": 6, "sites_by_unpaired_electrons": {"0": 6}, "bonds_of_the_added_V": {"O": {"mean_number": 5.0, "mean_length_angstrom": 1.85}}, "formation_energy_in_r2scan_ev": {"mean": -5.32, "standard_deviation": 0.82, "sites": 6}}, {"charge": "+1", "sites_by_where_its_carriers_lie": {"on or beside the defect": 6}, "sites_where_it_is_the_lowest_of_the_charges_tried_somewhere_in_the_gap": 4, "sites_by_unpaired_electrons": {"1": 6}, "sites_by_element_with_most_spin": {"V": 6}, "spin_on_the_added_V_where_the_state_has_unpaired_electrons": {"mean": 0.97, "standard_deviation": 0.02, "sites": 6}, "bonds_of_the_added_V": {"O": {"mean_number": 5.2, "mean_length_angstrom": 1.92}}, "formation_energy_in_r2scan_ev": {"mean": -3.81, "standard_deviation": 0.43, "sites": 6}}, {"charge": "0", "sites_by_where_its_carriers_lie": {"on or beside the defect": 6}, "sites_where_it_is_the_lowest_of_the_charges_tried_somewhere_in_the_gap": 0, "sites_by_unpaired_electrons": {"2": 6}, "sites_by_element_with_most_spin": {"V": 6}, "spin_on_the_added_V_where_the_state_has_unpaired_electrons": {"mean": 1.86, "standard_deviation": 0.01, "sites": 6}, "bonds_of_the_added_V": {"O": {"mean_number": 5.8, "mean_length_angstrom": 2.07}}, "formation_energy_in_r2scan_ev": {"mean": -1.55, "standard_deviation": 0.06, "sites": 4}}, {"charge": "−1", "sites_by_where_its_carriers_lie": {"some spread over the cell": 6}, "sites_where_it_is_the_lowest_of_the_charges_tried_somewhere_in_the_gap": 0}], "film": {"cells": 6, "atoms_in_a_cell": {"In": 42, "O": 63}, "atoms_of_all_its_cells_by_number_of_bonds_in_r2scan": {"In": {"4": 3, "5": 90, "6": 153, "7": 6}, "O": {"3": 90, "4": 288}}, "density_in_r2scan_rvv10_g_per_cm3": 7.04, "static_dielectric_constant_in_r2scan": 15.31, "electronic_dielectric_constant_in_r2scan": 4.63, "gap_in_hse06_ev": 2.12, "gap_in_r2scan_ev": 1.12, "cells_found_to_trap_one_hole_stably_with_nothing_added_in_hse06": "6 of 6", "level_of_that_hole_above_valence_edge_in_hse06_ev": {"mean": 0.68, "standard_deviation": 0.09, "sites": 6}, "cells_found_to_trap_one_electron_stably_with_nothing_added_in_hse06": "0 of 6"}, "run_times": ["a batch of r²SCAN relaxations in our DFT code, 109 runs (105 atoms): 16 to 870 s each on 16 vCPUs (AMD EPYC).", "a batch of r²SCAN single points in our DFT code, 6 runs (105 atoms): 11 to 14 s each on 16 vCPUs (AMD EPYC).", "a batch of HSE06 relaxations in our DFT code, 45 runs (105 atoms): 77 to 2,144 s each on 16 vCPUs (AMD EPYC).", "a batch of HSE06 single points in our DFT code, 12 runs (105 atoms): 35 to 662 s each on 16 vCPUs (AMD EPYC)."]}